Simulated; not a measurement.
{"formula": "EuPdIn", "space_group": "P-62m", "property": "magnetic moments under pressure", "method": {"name": "r²SCAN, from cells of slightly less and more volume with the shape and atoms relaxed, at 0 K", "program": "dft", "known_error": "In our tests of r²SCAN on three strongly magnetic metals, the net moment's fall with pressure was within 12% of the measured one in two of them, but three times too small in YFe₂, and in 29 crystals whose d ln m/d ln V was 1 or more, another meta-GGA found no magnetic order in half, and typically differed by a factor of two in the rest."}, "notes": ["The remaining notes are on the crystal's structure and ground state.", "A real form can lie above another if it is made at high pressure or temperature. DFT can also misrank two forms, as r²SCAN puts rutile above anatase, and hcp Co above bcc.", "r²SCAN puts Eu's filled 4f levels too high, which narrows the gap of a compound of divalent Eu or closes it, and its volume can be 5% too small.", "r²SCAN can choose the wrong magnetic order in a metal."], "caution": "The crystal's structure or ground state is in some doubt; see the notes after the results.", "values": {"log_moment_slope_with_log_volume": 0.04, "hydrostatic_bulk_modulus_GPa": 67.7}, "structure": {"cell": {"a": 7.663, "c": 4.167}, "sites": [["Eu", "3f", 0.4115, 0, 0], ["Pd", "1a", 0, 0, 0], ["Pd", "2d", "1/3", "2/3", 0.5], ["In", "3g", 0.7509, 0, 0.5]], "relaxed_in": "r²SCAN", "starting_structure": "a calculated one from the Materials Project"}, "ground_state": {"method": "r²SCAN", "program": "dft", "energy_above_hull_meV_per_atom": 11, "magnetic_order": "antiferromagnetic", "kind_of_order_is_decided_in_this_method": false}, "notes_on_the_results": {"notes": ["With 2% less and more volume (steps of 0.02 in ln V), and the shape and atoms relaxed, in the same magnetic order, the pressure changes by +1.42 and −1.29 GPa, which is a bulk modulus of 67.7 GPa. Each 1% of volume changes a by 0.32% and c by 0.37%.", "The integral of the spin density's size, which is 2.37 μB per atom, changes by −0.07% when squeezed and by +0.07% when stretched, so d ln m/d ln V is 0.04.", "The remaining notes are on the crystal's structure and ground state.", "The crystal lies 11 meV per atom above another structure of this formula, one from the Materials Project in space group Pnma.", "The magnetic order is undecided, since the lowest states are too close to rank with confidence."]}, "run_times": {"this_property": ["r²SCAN relaxation in a fixed cell, 6 runs (18 atoms, 240 k-points, spin-polarised): from 1.9 min (1 step) to 3.2 min (3 steps) on 16 vCPUs (AMD EPYC), summing to 16 min."]}}